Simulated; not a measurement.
{"series": "Sr through openings in monolayer 1T-PtS₂", "what_changes": "the opening", "about": "These values are gathered from the members' own records, and the series may have further members that aren't given here. A pair of members is compared in the methods that have both. The methods disagree on it if two put it in opposite orders, each by more than any stated margin, and it's otherwise too close to tell if one is within that margin. Signs are counted likewise. A percentage is null where the mean size is within the margin. Agreement between methods doesn't show that they're right.", "quantities": [{"quantity": "the barrier for one neutral atom to pass through, from where it lands on the upper face (0 where it falls into the opening; a low one can hide a deep trap, as it leaves out the energy to get away), in eV", "methods_and_checks": ["Plane-wave PAW DFT in our DFT code, on a neutral, free-standing sheet. r²SCAN+rVV10 (in TaS₂ and NbS₂, rev-vdW-DF2) relaxed the minima and paths, which the learned potential PET-MAD-S 1.6 proposed, and the other functionals are single points at its structures. The barriers are unchecked, as we found no measured one for a metal's passage through a known opening. Against related measurements, mostly on supported sheets or bulk crystals, r²SCAN+rVV10 missed two of our marks. Taking a top under the free atom's energy plus 0.3 eV as passable, it gave 4 of 5 reported outcomes (3 of them inferred with DFT's help), but not the only one that was blocked, Au at bilayer silica. For K on graphene it gave a binding 46% (0.46 eV) stronger, and a height just over 7% lower, than those on graphite, against marks of 25% and 7%. It met our marks on 6 bond lengths in graphene's holes (1.2% off on average; 4 are EXAFS fits of N-doped carbon powders) and on adatoms' sites and magnetism (5 of 6 right, but not Co's site). The search can miss a lower path or minimum. A second one, with other random starts and twice the effort, moved 5 of 58 random cases' barriers by over 0.1 eV: one down by 0.4 eV (53%), and four up by 8 to 14%. Another learned potential led DFT to a barrier over 0.1 eV lower in 2 of 27 (by 4 to 5%), and to such a deeper minimum in 1 of 28 (by 7% of its binding). Cells about twice as large moved 10 barriers by 0.05 eV on average (1.5% of their mean, but 45% of the smallest), and their binding energies by up to 7%, though the cases that depend most on the k-mesh weren't among them. In 4 cases VASP, on the same structures, differed by up to 0.02 eV in the barrier (at most 8%) and up to 0.13 eV in the binding energy (29% of that one)."], "members": [{"member": "no defect", "note": "In r²SCAN+rVV10 the cell's moment is 0 μB at the upper landing and 2 at the top, so the barrier assumes that the spin changes freely on the way.", "r²SCAN+rVV10": 3.86, "HSE06+rVV10": 4.21, "rev-vdW-DF2": 3.52, "RPBE": 3.54}, {"member": "one S vacancy in the upper face", "note": "In r²SCAN+rVV10 the cell's moment is 2 μB at the upper landing and 0 at the top, so the barrier assumes that the spin changes freely on the way.", "r²SCAN+rVV10": 3.09, "HSE06+rVV10": 2.92, "rev-vdW-DF2": 2.86, "RPBE": 2.94}, {"member": "two S vacancies, one in each face and as close as they can be", "r²SCAN+rVV10": 2.51, "HSE06+rVV10": 2.42, "rev-vdW-DF2": 2.52, "RPBE": 2.55}], "agreement": {"margin": 0.1, "all methods": {"on_each_member's_sign": {"agree": 3, "disagree": 0}, "on_each_pair's_order": {"agree": 3, "disagree": 0}}, "HSE06+rVV10 against r²SCAN+rVV10": {"on_each_member's_sign": {"agree": 3, "disagree": 0}, "on_each_pair's_order": {"agree": 3, "disagree": 0}, "mean_difference": 0.03, "mean_absolute_difference_as_percent_of_the_mean_size": 6.4, "mean_absolute_difference_in_changes_between_members_as_percent_of_their_mean_size": 38.5}, "rev-vdW-DF2 against r²SCAN+rVV10": {"on_each_member's_sign": {"agree": 3, "disagree": 0}, "on_each_pair's_order": {"agree": 3, "disagree": 0}, "mean_difference": -0.187, "mean_absolute_difference_as_percent_of_the_mean_size": 6.1, "mean_absolute_difference_in_changes_between_members_as_percent_of_their_mean_size": 25.9}, "RPBE against r²SCAN+rVV10": {"on_each_member's_sign": {"agree": 3, "disagree": 0}, "on_each_pair's_order": {"agree": 3, "disagree": 0}, "mean_difference": -0.143, "mean_absolute_difference_as_percent_of_the_mean_size": 5.4, "mean_absolute_difference_in_changes_between_members_as_percent_of_their_mean_size": 26.7}}}, {"quantity": "the atom's binding energy in the deepest minimum that was found at the opening with the sheet's atoms in their places, from the free atom (positive where it binds), in eV", "methods_and_checks": ["Plane-wave PAW DFT in our DFT code, on a neutral, free-standing sheet. r²SCAN+rVV10 (in TaS₂ and NbS₂, rev-vdW-DF2) relaxed the minima and paths, which the learned potential PET-MAD-S 1.6 proposed, and the other functionals are single points at its structures. The barriers are unchecked, as we found no measured one for a metal's passage through a known opening. Against related measurements, mostly on supported sheets or bulk crystals, r²SCAN+rVV10 missed two of our marks. Taking a top under the free atom's energy plus 0.3 eV as passable, it gave 4 of 5 reported outcomes (3 of them inferred with DFT's help), but not the only one that was blocked, Au at bilayer silica. For K on graphene it gave a binding 46% (0.46 eV) stronger, and a height just over 7% lower, than those on graphite, against marks of 25% and 7%. It met our marks on 6 bond lengths in graphene's holes (1.2% off on average; 4 are EXAFS fits of N-doped carbon powders) and on adatoms' sites and magnetism (5 of 6 right, but not Co's site). The search can miss a lower path or minimum. A second one, with other random starts and twice the effort, moved 5 of 58 random cases' barriers by over 0.1 eV: one down by 0.4 eV (53%), and four up by 8 to 14%. Another learned potential led DFT to a barrier over 0.1 eV lower in 2 of 27 (by 4 to 5%), and to such a deeper minimum in 1 of 28 (by 7% of its binding). Cells about twice as large moved 10 barriers by 0.05 eV on average (1.5% of their mean, but 45% of the smallest), and their binding energies by up to 7%, though the cases that depend most on the k-mesh weren't among them. In 4 cases VASP, on the same structures, differed by up to 0.02 eV in the barrier (at most 8%) and up to 0.13 eV in the binding energy (29% of that one)."], "members": [{"member": "no defect", "r²SCAN+rVV10": 3.2, "HSE06+rVV10": 3.07, "rev-vdW-DF2": 2.65, "RPBE": 2.11}, {"member": "one S vacancy in the upper face", "r²SCAN+rVV10": 4.64, "HSE06+rVV10": 4.53, "rev-vdW-DF2": 3.89, "RPBE": 3.27}, {"member": "two S vacancies, one in each face and as close as they can be", "r²SCAN+rVV10": 5.33, "HSE06+rVV10": 5.21, "rev-vdW-DF2": 4.64, "RPBE": 4.04}], "agreement": {"margin": 0.1, "all methods": {"on_each_member's_sign": {"agree": 3, "disagree": 0}, "on_each_pair's_order": {"agree": 3, "disagree": 0}}, "HSE06+rVV10 against r²SCAN+rVV10": {"on_each_member's_sign": {"agree": 3, "disagree": 0}, "on_each_pair's_order": {"agree": 3, "disagree": 0}, "mean_difference": -0.12, "mean_absolute_difference_as_percent_of_the_mean_size": 2.7, "mean_absolute_difference_in_changes_between_members_as_percent_of_their_mean_size": 0.9}, "rev-vdW-DF2 against r²SCAN+rVV10": {"on_each_member's_sign": {"agree": 3, "disagree": 0}, "on_each_pair's_order": {"agree": 3, "disagree": 0}, "mean_difference": -0.663, "mean_absolute_difference_as_percent_of_the_mean_size": 15.1, "mean_absolute_difference_in_changes_between_members_as_percent_of_their_mean_size": 9.4}, "RPBE against r²SCAN+rVV10": {"on_each_member's_sign": {"agree": 3, "disagree": 0}, "on_each_pair's_order": {"agree": 3, "disagree": 0}, "mean_difference": -1.25, "mean_absolute_difference_as_percent_of_the_mean_size": 28.5, "mean_absolute_difference_in_changes_between_members_as_percent_of_their_mean_size": 13.1}}}]}